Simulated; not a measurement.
{"formula": "Hf3N4", "space_group": "C2/m", "property": "point defect", "of": {"defect": "Zr on Hf's site", "site": ["Hf", "4i", 0.2272, 0, 0.7262]}, "method": {"name": "HSE06 supercell at one k-point, with the atoms held where r²SCAN left them after a search in PBEsol, and corrected for its size", "program": "VASP 6.6.1, with our DFT code for the band gap and the permittivities, and pydefect 0.10.1 for the correction", "known_error": "Twelve levels of V to Ni in five semiconductors, none an oxide or halide, lay 0.2 eV too near the valence band on average and up to 0.75; those tests had no 4d or 5d guest."}, "notes": ["Where Zr has a partly filled d or f shell, its levels are less sure, since its structures and spins come from semilocal functionals, and a hybrid too can misplace such a shell.", "An electron that might trap itself beside it wasn't sought. Only the nearest neighbours are listed, so longer bonds may be left out.", "The remaining notes are on the crystal's structure and ground state.", "The gap in r²SCAN is typically 20 to 30% too narrow, by our tests."], "structure": {"cell": {"a": 10.579, "b": 3.201, "c": 5.631, "beta": 105.48}, "sites": [["Hf", "2a", 0, 0, 0], ["Hf", "4i", 0.2272, 0, 0.7262], ["N", "4i", 0.1547, 0, 0.3401], ["N", "4i", 0.3799, 0, 0.1098]], "relaxed_in": "r²SCAN", "starting_structure": "a calculated one from the Open Quantum Materials Database"}, "values": {"host_band_gap_eV": 1.89, "stable_charges": [0], "transition_levels": []}, "ground_state": {"method": "r²SCAN", "program": "our DFT code", "energy_above_hull_meV_per_atom": 0, "magnetic_order": "none"}, "notes_on_the_results": {"notes": ["Charges from +2 to −2 were calculated, in a supercell of 63 atoms whose images lie 9.6 Å apart. There, at one mean-value k-point, away from Γ, VASP relaxed 17 defect structures with PBEsol, and then, with r²SCAN, the best at each charge that the defect held. A relaxation stops, often at its first step in the second functional, once it is predicted to gain under 4 meV more in the first or 8 meV in the second, and that gain is counted. One that runs out of steps may have up to 50 meV left. The size correction (after Kumagai and Oba) uses a static permittivity of 31 to 64 by axis. Of two sites it is on the one that is lowest at a charge of 0, by 0.02 eV in PBEsol. Its other charges were started only there, and on another site its levels may differ.", "VASP then ran HSE06 on one of the defect's structures and on the perfect cell, with the atoms held. Those are the states that were stable in r²SCAN or might become so, with any other spin that lay lowest in PBEsol but that neither of the two could hold, and the hybrid hasn't tested any other charge. The valence-band top is the perfect cell's highest level, moved by r²SCAN's step from its k-point to the true top, and the gap of 1.9 eV is HSE06's by our DFT code. These values leave out spin–orbit coupling, which hardly changes the ground state's gap.", "The defect is neutral at every Fermi level, with no level found in the gap. No positive state was found to be stable in the gap. No negative state was found to be stable in the gap.", "Counting from the valence-band top, the study from r²SCAN's energies, in the same gap, has no level in the gap.", "At a charge of 0, it has 6 N at 2.11 to 2.35 Å, where Hf had 6 N at 2.10 to 2.33 Å."]}, "run_times": {"this_property": ["Our DFT code, r²SCAN single point (7 atoms, 108 k-points): 7 s on 4 vCPUs (Intel Xeon).", "Our DFT code, HSE06 single point with band energies (7 atoms, 196 k-points, bands at 4 k-points): 2.3 min on 16 vCPUs (Intel Xeon).", "Our DFT code, r²SCAN single point with band energies (7 atoms, 225 k-points, bands at 4 k-points): 10 s on 4 vCPUs (Intel Xeon).", "Our DFT code, r²SCAN DFPT Γ-point phonons, permittivity and Born charges with their ground state (7 atoms, 240 k-points, further k-points of its own for the field's response): 59 s on 16 vCPUs (AMD EPYC).", "pydefect, finite-size charge corrections, 15 runs: 2 to 5 s each on 4 vCPUs, summing to 47 s.", "Its runs, timed or not, include those on the perfect crystal, and the semilocal search for the defect's structures."]}}